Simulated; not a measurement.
{"formula": "C7H9Br4NTi", "space_group": "Aea2", "property": "band gap", "method": {"name": "HSE06, without phonons or spin–orbit coupling, but for the values that name the coupling", "program": "dft", "known_error": ""}, "notes": ["Coordinates of k are in the reciprocal axes of the conventional cell."], "structure": {"cell": {"a": 10.966, "b": 11.601, "c": 9.777}, "sites": [["N", "4a", 0, 0, 0], ["H", "4a", 0, 0, 0.3927], ["H", "8b", 0.0542, 0.2197, 0.9175], ["H", "8b", 0.1052, 0.1565, 0.262], ["H", "8b", 0.1574, 0.2427, 0.0531], ["H", "8b", 0.1921, 0.1408, 0.9244], ["Ti", "4a", 0, 0, 0.7779], ["C", "4a", 0, 0, 0.2819], ["C", "8b", 0.0572, 0.0856, 0.0682], ["C", "8b", 0.0584, 0.0869, 0.2101], ["C", "8b", 0.1185, 0.1772, 0.9864], ["Br", "8b", 0.0946, 0.133, 0.6283], ["Br", "8b", 0.1852, 0.3869, 0.3175]], "relaxed_in": "r²SCAN+rVV10", "starting_structure": "a measured one from the Crystallography Open Database"}, "values": {"band_gap_eV": 3.29, "gap_type": "indirect, but nearly direct", "valence_top_at": "Γ", "conduction_bottom_at": "zone-boundary point k = (0, 1, 0)", "least_direct_gap_eV": 3.31, "least_direct_gap_at": "Γ", "band_gap_with_spin_orbit_eV": 3.26}, "ground_state": {"method": "r²SCAN+rVV10", "program": "dft", "energy_above_hull_meV_per_atom": 111, "band_gap_eV": 2.43, "magnetic_order": "none"}, "notes_on_the_results": {"notes": ["The gap with spin–orbit coupling is HSE06's, less the 0.03 eV that the coupling takes from the gap in r²SCAN on this structure.", "The remaining notes are on the crystal's structure and ground state.", "The crystal's relaxation began in space group C2 with 44 atoms in the primitive cell, and ended within 0.03 Å of the higher symmetry of space group Aea2."]}, "run_times": {"this_property": ["HSE06 single point with band energies (44 atoms, 18 k-points, bands at 5 k-points): 27 s on 32 vCPUs (AMD EPYC).", "r²SCAN single point, 2 runs (44 atoms): 9 s (18 k-points) and 18 s (72 k-points) on 16 vCPUs (AMD EPYC).", "r²SCAN single point with band energies, 2 runs (44 atoms, 18 k-points): 19 s (bands at 20 k-points) and 53 s (bands at 51 k-points) on 16 vCPUs.", "r²SCAN+SOC single point with band energies (44 atoms, 18 k-points, with a search for the band edges over many further k-points): 1.9 min on 16 vCPUs (Intel Xeon).", "Together these used 70 vCPU-minutes.", "Of these, the runs added for a study of the band edges with spin–orbit coupling (methods run: r²SCAN, r²SCAN+SOC) used 56 vCPU-minutes.", "A calculation may also rest on runs that weren't added for it."]}}